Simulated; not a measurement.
{"formula": "Cs2Bi8Se13", "space_group": "P2_1/m", "property": "electric field gradients and quadrupole couplings", "method": {"name": "r²SCAN+rVV10", "program": "dft", "known_error": "In our tests on 74 crystals, 83 quadrupole couplings of various elements lay typically 10% from the measured ones, and within 25% four times in five, though small ones can be far off."}, "notes": ["The gradients are for atoms at rest. Vzz is the tensor's principal value of largest size. A coupling is the size of eQVzz/h, for the isotope's tabulated quadrupole moment Q (Stone, IAEA, INDC(NDS)-0833, 2021, and for Bi arXiv:2503.19488). A site's number counts its element's sites in the structure's order. The gradients are calculated with harder PAW data than usual, which can change the gradients at elements other than Bi by about a tenth.", "Spin–orbit coupling is left out, which can move the gradients at and beside Bi. In our tests it moved some heavy elements' by next to nothing, and Bi's in Bi₂Se₃ by over half.", "The remaining notes are on the crystal's structure and ground state.", "The ground state's band edges weren't searched for again with spin–orbit coupling, so its gap with that may be too wide. The ground state's two gaps alone don't show whether spin–orbit coupling has inverted the bands.", "Without spin–orbit coupling, the gap in r²SCAN+rVV10 of a compound of Pb, Bi or Po can be far wider than the real one, as it is in PbTe and Bi₂Te₃.", "With spin–orbit coupling a gap in r²SCAN+rVV10 is usually too narrow, unless the bands are inverted, so it needn't be nearer the real one than the gap without."], "caution": "Some of these results are doubtful; see the notes after them.", "values": {"sites": {"Cs1": {"Vzz_1e21_V_per_m2": 10.8, "asymmetry": 0.8, "isotope": "133Cs", "quadrupole_coupling_size_MHz": 0.892, "highest_NQR_line_MHz": 0.178}, "Cs2": {"Vzz_1e21_V_per_m2": 9.14, "asymmetry": 0.23, "isotope": "133Cs", "quadrupole_coupling_size_MHz": 0.758, "highest_NQR_line_MHz": 0.162}, "Bi1": {"Vzz_1e21_V_per_m2": -29.9, "asymmetry": 0.07, "Vzz_axis": "towards a neighbouring Se", "isotope": "209Bi", "quadrupole_coupling_size_MHz": 305, "highest_NQR_line_MHz": 50.8}, "Bi2": {"Vzz_1e21_V_per_m2": -2.21, "asymmetry": 0.37, "Vzz_axis": "at 18° to its shortest bond (to Se)", "isotope": "209Bi", "quadrupole_coupling_size_MHz": 22.5, "highest_NQR_line_MHz": 3.71}, "Bi3": {"Vzz_1e21_V_per_m2": -11.5, "asymmetry": 0.34, "Vzz_axis": "towards a neighbouring Se", "isotope": "209Bi", "quadrupole_coupling_size_MHz": 117, "highest_NQR_line_MHz": 19.4}, "Bi4": {"Vzz_1e21_V_per_m2": -1.51, "asymmetry": 0.37, "Vzz_axis": "along b", "isotope": "209Bi", "quadrupole_coupling_size_MHz": 15.4, "highest_NQR_line_MHz": 2.55}, "Bi5": {"Vzz_1e21_V_per_m2": 26.2, "asymmetry": 0.14, "Vzz_axis": "towards a neighbouring Se", "isotope": "209Bi", "quadrupole_coupling_size_MHz": 268, "highest_NQR_line_MHz": 44.5}, "Bi6": {"Vzz_1e21_V_per_m2": -20.4, "asymmetry": 0.12, "Vzz_axis": "towards a neighbouring Se", "isotope": "209Bi", "quadrupole_coupling_size_MHz": 209, "highest_NQR_line_MHz": 34.7}, "Bi7": {"Vzz_1e21_V_per_m2": 18.6, "asymmetry": 0.21, "Vzz_axis": "along c (towards a neighbouring Se)", "isotope": "209Bi", "quadrupole_coupling_size_MHz": 189, "highest_NQR_line_MHz": 31.5}, "Bi8": {"Vzz_1e21_V_per_m2": -9.48, "asymmetry": 0.03, "Vzz_axis": "at 34° to its shortest bond (to Se)", "isotope": "209Bi", "quadrupole_coupling_size_MHz": 96.7, "highest_NQR_line_MHz": 16.1}, "Se1": {"Vzz_1e21_V_per_m2": 18.7, "asymmetry": 0.29}, "Se2": {"Vzz_1e21_V_per_m2": -29.2, "asymmetry": 0.37}, "Se3": {"Vzz_1e21_V_per_m2": 8.55, "asymmetry": 0.68}, "Se4": {"Vzz_1e21_V_per_m2": -27.6, "asymmetry": 0.38}, "Se5": {"Vzz_1e21_V_per_m2": -5.66, "asymmetry": 0.56}, "Se6": {"Vzz_1e21_V_per_m2": 10.7, "asymmetry": 0.09}, "Se7": {"Vzz_1e21_V_per_m2": 11.1, "asymmetry": 0.34}, "Se8": {"Vzz_1e21_V_per_m2": 7.62, "asymmetry": 0.73}, "Se9": {"Vzz_1e21_V_per_m2": 1.19, "asymmetry": 0.74}, "Se10": {"Vzz_1e21_V_per_m2": 14.8, "asymmetry": 0.24}, "Se11": {"Vzz_1e21_V_per_m2": 5.7, "asymmetry": 0.95}, "Se12": {"Vzz_1e21_V_per_m2": 18.0, "asymmetry": 0.19}, "Se13": {"Vzz_1e21_V_per_m2": -29.7, "asymmetry": 0.33}}}, "structure": {"cell": {"a": 13.819, "b": 4.163, "c": 25.091, "beta": 96.81}, "sites": [["Cs", "2e", 0.0792, 0.25, 0.1182], ["Cs", "2e", 0.7768, 0.25, 0.6391], ["Bi", "2e", 0.0761, 0.25, 0.5634], ["Bi", "2e", 0.3109, 0.25, 0.8301], ["Bi", "2e", 0.4508, 0.25, 0.5595], ["Bi", "2e", 0.4522, 0.25, 0.0704], ["Bi", "2e", 0.6252, 0.25, 0.7872], ["Bi", "2e", 0.6159, 0.25, 0.3084], ["Bi", "2e", 0.7741, 0.25, 0.0327], ["Bi", "2e", 0.9313, 0.25, 0.2674], ["Se", "2e", 0.0089, 0.25, 0.3721], ["Se", "2e", 0.0967, 0.25, 0.9765], ["Se", "2e", 0.243, 0.25, 0.7192], ["Se", "2e", 0.2549, 0.25, 0.2359], ["Se", "2e", 0.3982, 0.25, 0.9509], ["Se", "2e", 0.4, 0.25, 0.45], ["Se", "2e", 0.5276, 0.25, 0.6806], ["Se", "2e", 0.5349, 0.25, 0.1825], ["Se", "2e", 0.6872, 0.25, 0.9122], ["Se", "2e", 0.6905, 0.25, 0.4148], ["Se", "2e", 0.8205, 0.25, 0.1463], ["Se", "2e", 0.8904, 0.25, 0.514], ["Se", "2e", 0.9531, 0.25, 0.7616]], "relaxed_in": "r²SCAN+rVV10", "starting_structure": "a calculated one from the Materials Project"}, "ground_state": {"method": "r²SCAN+rVV10", "program": "dft", "energy_above_hull_meV_per_atom": 2, "magnetic_order": "none"}, "notes_on_the_results": {"notes": ["By Löwdin's projections, Bi1's p orbital along the axis of Vzz holds 0.83 electrons, and the two across it 0.76 each on average; Bi5's p orbital along the axis of Vzz holds 0.74 electrons, and the two across it 0.81 each on average; Bi6's p orbital along the axis of Vzz holds 0.81 electrons, and the two across it 0.77 each on average. These counts move charge from anions to cations, so they compare only between sites with like neighbours, and to about 0.03 electron. In our tests an imbalance of under 0.2 electron followed the gradient poorly.", "Where the asymmetry is near 1, Vzz's sign and axis say little."]}, "run_times": {"this_property": ["r²SCAN+rVV10 single point with electric field gradients (46 atoms, 30 k-points, 800 eV cutoff): 11 min on 16 vCPUs (Intel Xeon).", "r²SCAN+rVV10 single point (46 atoms, 30 k-points): 1.9 min on 16 vCPUs (Intel Xeon).", "Together these used 3.4 vCPU-hours."]}}